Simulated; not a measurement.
{"series": "A radical breaks one of a surface atom's bonds (the etchant: F; the surface: Si(100)-(2×1), with one F on each dimer atom; the site: 1; the atom's end groups: F; the atom's bonds to the solid: 3; the atom that the radical attacks: the reacting one; the atom's replaced neighbours: 1 Ge; the kind of bond: one to the solid)", "what_changes": "the bond", "about": "These values are gathered from the members' own records, and the series may have further members that aren't given here. A pair of members is compared in the methods that have both. The methods disagree on it if two put it in opposite orders, each by more than any stated margin, and it's otherwise too close to tell if one is within that margin. Signs are counted likewise. A percentage is null where the mean size is within the margin. Agreement between methods doesn't show that they're right.", "quantities": [{"quantity": "the reaction energy, in eV", "methods_and_checks": [{"for": ["to *Ge (a back bond)"], "about": "Plane-wave PAW DFT on slabs in the DFT code, with no zero-point terms. A learned potential proposed the structures, r²SCAN+rVV10 converged them, and any other method is a single point on those. For five abstractions of H from silanes and germane by H or Br atoms in the gas, whose measured activation energies are 0.03 to 0.22 eV, r²SCAN+rVV10 and HSE06-D3(BJ) gave no barrier, and CCSD(T) on r²SCAN+rVV10's paths was 67% too low, so all missed our mark. The highest step of one atom's removal didn't predict the measured activation energies of eight whole etches of Si and SiO₂, and missed our mark. Three of those, all by halogens or their atoms, had a stage for which no path to a stable product was found, and the other five were off by 0.8 eV on average (about 80%). RPBE has no dispersion term, so can put a state that dispersion binds, as it does a large adsorbed molecule, far too high. The methods' agreement is therefore also counted without it. A value “on a cluster” is a hybrid's on the slab, corrected to the named method on a cluster that is cut from it, and so isn't independent of that hybrid's."}, {"for": ["to *SiF (a dimer bond)"], "about": "Plane-wave PAW DFT on slabs in the DFT code, with no zero-point terms. A learned potential proposed the structures, r²SCAN+rVV10 converged them, and any other method is a single point on those. For five abstractions of H from silanes and germane by H or Br atoms in the gas, whose measured activation energies are 0.03 to 0.22 eV, r²SCAN+rVV10 and HSE06-D3(BJ) gave no barrier, and CCSD(T) on r²SCAN+rVV10's paths was 67% too low, so all missed our mark. The highest step of one atom's removal didn't predict the measured activation energies of eight whole etches of Si and SiO₂, and missed our mark. Three of those, all by halogens or their atoms, had a stage for which no path to a stable product was found, and the other five were off by 0.8 eV on average (about 80%). RPBE has no dispersion term, so can put a state that dispersion binds, as it does a large adsorbed molecule, far too high. The methods' agreement is therefore also counted without it."}], "members": [{"member": "to *Ge (a back bond)", "note": "Its own record lists a doubt.", "r²SCAN+rVV10": -3.87, "CCSD(T) on a cluster": -3.64, "HSE06-D3(BJ)": -3.58, "rev-vdW-DF2": -4.01, "RPBE": -3.5, "ωB97M-V on a cluster": -3.76}, {"member": "to *SiF (a dimer bond)", "note": "Its own record lists a doubt. One of its states has partly filled levels, and so no true spin state. It's to the lowest product found. The first search's product gives -3.84 eV in r²SCAN+rVV10.", "r²SCAN+rVV10": -4.07, "HSE06-D3(BJ)": -3.84, "rev-vdW-DF2": -4.14, "RPBE": -3.57}], "agreement": {"margin": 0.03, "all methods but CCSD(T) on a cluster and RPBE and ωB97M-V on a cluster": {"on_each_member's_sign": {"agree": 2, "disagree": 0}, "on_each_pair's_order": {"agree": 1, "disagree": 0}}, "all methods": {"on_each_member's_sign": {"agree": 2, "disagree": 0}, "on_each_pair's_order": {"agree": 1, "disagree": 0}}, "HSE06-D3(BJ) against r²SCAN+rVV10": {"on_each_member's_sign": {"agree": 2, "disagree": 0}, "on_each_pair's_order": {"agree": 1, "disagree": 0}, "mean_difference": 0.26, "mean_absolute_difference_as_percent_of_the_mean_size": 6.5, "mean_absolute_difference_in_changes_between_members_as_percent_of_their_mean_size": 30.0}, "rev-vdW-DF2 against r²SCAN+rVV10": {"on_each_member's_sign": {"agree": 2, "disagree": 0}, "on_each_pair's_order": {"agree": 1, "disagree": 0}, "mean_difference": -0.105, "mean_absolute_difference_as_percent_of_the_mean_size": 2.6, "mean_absolute_difference_in_changes_between_members_as_percent_of_their_mean_size": 35.0}, "RPBE against r²SCAN+rVV10": {"on_each_member's_sign": {"agree": 2, "disagree": 0}, "on_each_pair's_order": {"agree": 1, "disagree": 0}, "mean_difference": 0.435, "mean_absolute_difference_as_percent_of_the_mean_size": 11.0, "mean_absolute_difference_in_changes_between_members_as_percent_of_their_mean_size": 65.0}}}]}